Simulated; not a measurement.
{"material": "amorphous SiO₂/largely crystalline HfO₂ with an oxide layer of 50% Sn and 50% Zr", "family": "dipole layers between amorphous silica and largely crystalline hafnia", "design": {"dopant": "Zr", "codopant": "Sn", "share": 50}, "added_cations_1e14_per_cm2": {"Sn": 3.63, "Zr": 3.63}, "method": "Learned potentials made this structure. NEP89 quenched the two films, and PET-MAD relaxed them, and then, with every mass set to 25 u, melted the middle of the stack at 5000 K, held it at 3200 K for 4.5 ps, cooled it to 1400 K in 9 ps and then to 100 K, and relaxed it. r²SCAN at 500 eV (PAW, Γ point, dipole correction) then relaxed it for up to 12 steps, towards 0.12 eV/Å. Atoms tagged 0 stayed where the potentials put them, and those tagged 2 moved as one body. The undoped stacks' and crystalline oxides' values were calculated beforehand in the DFT code, with the same PAW files. A threshold shift is the vacuum step of a blank, which is the same stack with a layer of HfO₂, less this stack's.", "check_against_measurements": "This method missed its check: for six elements, differences between mean shifts were 0.32 V off, where 0.25 was allowed and predicting no change gives 0.44. That supports a large change's direction, and not its size. The other quantities are unchecked. No measured shift was compared for Sn. No measured shift was compared for Zr.", "limits": "There is no silicon channel, gate metal or fixed charge, and the layer was put at the interface by hand. The potentials have no explicit long-range electrostatics. PET-MAD's energies favour large dipoles more than r²SCAN's do, so it probably exaggerates differences between layers. The slab's free faces can set its gap. The melt's height is fixed by an assumed volume for each oxide, which the added thickness mostly repeats.", "note": "This is one small glass. Its step scatters from glass to glass by 0.6 to 1.2 V, depending on the layer, so only the mean of many is a prediction. A state's shares are as the DFT code divides it among the atoms, and another division would give other shares.", "zero_of_the_shifts": "The blank only adds HfO₂ to HfO₂, which should shift nothing, yet its vacuum step lies 0.26 ± 0.05 V from that of the stack with no layer, for an unknown cause. So the zero of these shifts is unsure by about that much, and those from the blank were mostly more negative than the measured ones. This layer's mean shift is negative from the blank and positive from the stack with no layer, so the calculation doesn't show which way it moves a threshold.", "threshold_shift_of_all_cells_V": {"mean": -0.092, "standard_error": 0.066, "cells": 121, "mean_from_the_stack_with_no_layer": 0.193}, "r2SCAN": {"vacuum_step_hafnia_less_silica_eV": -1.847, "slab_gap_eV": 3.242, "highest_filled_state_shares": {"O": 0.95, "Si": 0.0, "Hf": 0.02, "Zr": 0.01, "Sn": 0.02}, "lowest_empty_state_shares": {"O": 0.59, "Si": 0.03, "Hf": 0.05, "Zr": 0.01, "Sn": 0.32}, "threshold_shift_V": 0.258, "largest_force_left_eV_per_angstrom": 0.066, "dopants": {"Sn": {"effective_coordination_number": 4.88, "oxygen_bond_angstrom": 2.018, "share_of_its_oxygens_on_Si": 0.33, "share_of_its_oxygens_on_Hf": 0.56}, "Zr": {"effective_coordination_number": 5.03, "oxygen_bond_angstrom": 2.062, "share_of_its_oxygens_on_Si": 0.39, "share_of_its_oxygens_on_Hf": 0.65}}, "Si_O_Si_bridges": 40, "oxygens_on_one_Si": 16, "O_O_bonds": 0}, "structure_from_the_learned_potentials": {"cell_angstrom": [10.5, 10.5, 29.0], "elements": "O Si O O Si O O O O O O O Si Si O O Si Si O O Si O O O O O O Si Si O Si Si O Si Si Si O Si O O O Si Si O O O O O Si Si O O Si Si O O O O O O Si O O O O Si O O O O Si O O O O Hf O O Hf O O O O O O O Hf O O O O O O Hf O O O O Hf O O O Hf Hf O O Hf Hf O O O O O O O O Hf O Hf O Hf Hf O Hf O Hf O Hf O Hf Hf O Hf O O Hf O Hf Hf O O Hf O Hf O Zr Sn O O O O O O Sn Zr Zr O O Sn O O Sn Zr O O O O O", "tags": "111010100010011100000100100111111011000101011111000100100001010010110010122222112211112221212122112212111122211111121222122221212111212122211211111111111111111111111111", "positions_angstrom": [[2.627, 10.07, 12.306], [1.936, 6.67, 10.851], [10.436, 0.93, 10.645], [10.174, 3.996, 5.103], [4.942, 2.494, 11.044], [6.128, 1.006, 5.581], [5.264, 3.676, 14.377], [4.032, 7.667, 8.204], [0.287, 7.834, 7.419], [8.171, 8.088, 7.768], [3.592, 2.042, 11.883], [9.475, 1.37, 5.494], [5.433, 10.312, 6.475], [3.211, 4.102, 9.417], [9.525, 9.067, 9.757], [8.417, 10.241, 11.842], [9.619, 8.668, 8.168], [2.504, 10.096, 6.737], [2.319, 4.42, 5.481], [2.261, 8.677, 5.934], [0.765, 8.012, 5.874], [7.103, 6.872, 9.959], [1.303, 0.606, 6.364], [10.314, 9.224, 5.264], [8.304, 7.693, 12.265], [5.412, 8.695, 6.157], [7.575, 3.194, 5.405], [7.754, 6.033, 16.86], [3.578, 8.792, 11.955], [4.624, 3.828, 10.187], [7.573, 6.478, 11.484], [9.1, 0.058, 10.379], [10.217, 4.198, 9.682], [4.936, 7.294, 6.9], [6.085, 2.395, 13.706], [10.13, 4.826, 11.176], [6.409, 2.52, 7.707], [6.594, 1.3, 8.768], [6.242, 6.45, 7.347], [2.196, 2.892, 9.757], [8.523, 5.543, 8.327], [8.4, 9.125, 13.015], [10.264, 0.127, 6.148], [8.027, 0.935, 9.474], [2.678, 5.45, 10.122], [9.552, 9.278, 14.166], [6.137, 2.733, 12.12], [6.323, 6.008, 12.429], [9.132, 2.937, 5.811], [0.816, 5.0, 5.735], [6.099, 10.469, 7.958], [1.813, 7.819, 9.716], [6.217, 2.586, 6.082], [9.75, 4.507, 8.2], [2.777, 7.347, 12.07], [9.269, 3.171, 7.415], [0.504, 5.069, 7.333], [4.152, 6.164, 6.024], [0.719, 6.55, 5.171], [4.047, 8.987, 10.404], [3.755, 4.588, 6.254], [6.438, 2.854, 17.302], [2.544, 9.824, 8.329], [3.454, 4.271, 7.818], [0.471, 6.207, 11.323], [7.463, 6.754, 8.34], [4.902, 8.733, 12.853], [7.553, 2.356, 14.364], [3.888, 0.28, 6.334], [4.923, 3.544, 5.756], [3.123, 8.584, 9.159], [9.679, 10.195, 7.611], [9.196, 4.224, 20.195], [2.721, 2.41, 21.877], [10.495, 2.402, 22.072], [4.125, 7.651, 22.367], [2.753, 0.653, 23.828], [8.005, 0.654, 23.829], [7.791, 2.43, 19.845], [7.172, 9.233, 14.133], [10.489, 5.898, 22.076], [7.999, 4.153, 23.843], [3.884, 5.568, 17.993], [2.942, 1.385, 15.622], [5.153, 9.491, 19.121], [3.947, 4.15, 20.181], [9.372, 4.149, 22.368], [2.749, 4.15, 23.838], [0.314, 0.647, 23.887], [4.006, 2.432, 18.241], [2.712, 5.896, 21.88], [2.161, 7.77, 16.194], [7.962, 5.896, 21.882], [5.248, 4.095, 18.431], [7.972, 2.412, 21.882], [10.496, 9.397, 22.068], [3.5, 0.706, 20.264], [9.377, 7.339, 20.19], [1.463, 2.401, 23.46], [8.002, 7.649, 23.833], [0.622, 0.852, 16.376], [5.56, 7.656, 23.897], [10.488, 4.122, 18.52], [8.149, 2.749, 16.199], [7.59, 4.991, 15.586], [4.941, 6.803, 15.18], [4.125, 4.153, 22.367], [6.714, 2.404, 23.464], [5.242, 9.401, 22.075], [6.545, 5.717, 17.904], [9.074, 0.833, 20.204], [0.866, 10.029, 19.133], [9.007, 5.722, 17.9], [7.773, 7.513, 16.282], [6.593, 4.122, 19.927], [0.31, 7.65, 23.892], [2.632, 5.884, 19.665], [5.565, 0.653, 23.89], [9.377, 7.647, 22.364], [5.558, 4.153, 23.896], [1.974, 9.791, 16.239], [4.131, 0.654, 22.363], [2.75, 7.649, 23.835], [6.709, 5.902, 23.468], [5.246, 2.405, 22.074], [10.044, 0.754, 18.163], [5.238, 5.904, 22.081], [3.032, 9.265, 19.679], [2.72, 9.4, 21.879], [5.26, 8.842, 14.796], [7.076, 9.468, 19.878], [0.962, 2.256, 18.622], [1.462, 9.397, 23.46], [8.964, 2.624, 18.238], [7.972, 9.4, 21.88], [2.64, 2.509, 19.762], [0.308, 4.148, 23.894], [9.382, 0.649, 22.362], [6.712, 9.401, 23.462], [1.411, 4.274, 20.011], [3.857, 7.521, 20.301], [1.458, 5.897, 23.464], [2.221, 4.358, 15.309], [5.061, 0.566, 17.846], [1.645, 7.644, 19.31], [2.683, 5.93, 16.362], [1.305, 2.584, 15.411], [8.596, 5.214, 11.485], [1.327, 5.492, 17.818], [10.389, 8.984, 16.85], [6.727, 7.562, 20.039], [0.294, 3.663, 12.053], [6.485, 1.001, 19.34], [10.336, 8.294, 18.759], [1.332, 2.104, 11.384], [7.757, 5.936, 19.775], [3.2, 10.072, 17.748], [1.467, 1.813, 13.51], [6.049, 5.446, 14.263], [5.287, 1.012, 13.979], [8.531, 0.796, 16.562], [3.318, 0.886, 13.662], [8.48, 9.378, 15.905], [5.512, 1.439, 9.967], [10.131, 3.448, 16.213], [3.41, 9.593, 14.833], [5.941, 9.978, 16.421], [8.522, 9.403, 18.467]]}, "structure_after_r2SCAN": {"cell_angstrom": [10.5, 10.5, 29.0], "elements": "O Si O O Si O O O O O O O Si Si O O Si Si O O Si O O O O O O Si Si O Si Si O Si Si Si O Si O O O Si Si O O O O O Si Si O O Si Si O O O O O O Si O O O O Si O O O O Si O O O O Hf O O Hf O O O O O O O Hf O O O O O O Hf O O O O Hf O O O Hf Hf O O Hf Hf O O O O O O O O Hf O Hf O Hf Hf O Hf O Hf O Hf O Hf Hf O Hf O O Hf O Hf Hf O O Hf O Hf O Zr Sn O O O O O O Sn Zr Zr O O Sn O O Sn Zr O O O O O", "tags": "111010100010011100000100100111111011000101011111000100100001010010110010122222112211112221212122112212111122211111121222122221212111212122211211111111111111111111111111", "positions_angstrom": [[2.695, 10.058, 12.299], [1.922, 6.665, 10.842], [10.453, 0.934, 10.601], [10.174, 3.996, 5.103], [4.98, 2.532, 11.004], [6.128, 1.006, 5.581], [5.356, 3.606, 14.344], [4.032, 7.667, 8.204], [0.287, 7.834, 7.419], [8.171, 8.088, 7.768], [3.642, 2.087, 11.858], [9.475, 1.37, 5.494], [5.433, 10.312, 6.475], [3.223, 4.117, 9.409], [9.538, 9.067, 9.754], [8.436, 10.25, 11.809], [9.619, 8.668, 8.168], [2.504, 10.096, 6.737], [2.319, 4.42, 5.481], [2.261, 8.677, 5.934], [0.765, 8.012, 5.874], [7.097, 6.872, 9.948], [1.303, 0.606, 6.364], [10.314, 9.224, 5.264], [8.354, 7.674, 12.214], [5.412, 8.695, 6.157], [7.575, 3.194, 5.405], [7.834, 6.009, 16.703], [3.606, 8.761, 11.928], [4.652, 3.858, 10.149], [7.591, 6.47, 11.452], [9.112, 0.065, 10.347], [10.228, 4.19, 9.68], [4.936, 7.294, 6.9], [6.197, 2.369, 13.602], [10.127, 4.803, 11.177], [6.409, 2.52, 7.707], [6.594, 1.3, 8.768], [6.242, 6.45, 7.347], [2.211, 2.906, 9.751], [8.523, 5.543, 8.327], [8.455, 9.109, 12.947], [10.264, 0.127, 6.148], [8.031, 0.943, 9.462], [2.687, 5.451, 10.133], [9.598, 9.262, 14.099], [6.205, 2.8, 12.039], [6.323, 6.029, 12.388], [9.132, 2.937, 5.811], [0.816, 5.0, 5.735], [6.099, 10.469, 7.958], [1.801, 7.809, 9.706], [6.217, 2.586, 6.082], [9.75, 4.507, 8.2], [2.76, 7.35, 12.057], [9.269, 3.171, 7.415], [0.504, 5.069, 7.333], [4.152, 6.164, 6.024], [0.719, 6.55, 5.171], [4.046, 8.975, 10.381], [3.755, 4.588, 6.254], [6.576, 2.857, 17.174], [2.544, 9.824, 8.329], [3.454, 4.271, 7.818], [0.469, 6.182, 11.328], [7.463, 6.754, 8.34], [4.949, 8.649, 12.796], [7.678, 2.333, 14.222], [3.888, 0.28, 6.334], [4.923, 3.544, 5.756], [3.111, 8.574, 9.145], [9.679, 10.195, 7.611], [9.267, 4.194, 20.026], [2.783, 2.372, 21.695], [10.557, 2.364, 21.89], [4.187, 7.614, 22.185], [2.815, 0.616, 23.646], [8.067, 0.616, 23.646], [7.852, 2.394, 19.653], [7.214, 9.22, 14.044], [10.551, 5.861, 21.894], [8.061, 4.115, 23.66], [3.953, 5.528, 17.802], [3.087, 1.445, 15.512], [5.205, 9.43, 18.951], [4.026, 4.124, 20.002], [9.434, 4.111, 22.185], [2.811, 4.113, 23.655], [0.376, 0.609, 23.704], [4.107, 2.4, 18.077], [2.774, 5.858, 21.698], [2.167, 7.751, 15.968], [8.024, 5.859, 21.7], [5.329, 4.072, 18.257], [8.034, 2.375, 21.699], [10.558, 9.359, 21.886], [3.593, 0.674, 20.077], [9.456, 7.307, 20.016], [1.525, 2.364, 23.277], [8.064, 7.612, 23.65], [0.742, 0.868, 16.24], [5.622, 7.619, 23.715], [10.583, 4.097, 18.361], [8.272, 2.744, 16.049], [7.692, 4.969, 15.431], [4.954, 6.725, 15.102], [4.187, 4.115, 22.184], [6.776, 2.367, 23.282], [5.303, 9.363, 21.893], [6.623, 5.688, 17.74], [9.148, 0.81, 20.022], [0.936, 9.994, 19.041], [9.086, 5.694, 17.735], [7.812, 7.492, 16.149], [6.662, 4.087, 19.763], [0.372, 7.612, 23.71], [2.714, 5.853, 19.472], [5.627, 0.615, 23.707], [9.439, 7.61, 22.182], [5.62, 4.115, 23.714], [2.029, 9.766, 16.068], [4.193, 0.617, 22.181], [2.812, 7.612, 23.652], [6.771, 5.864, 23.285], [5.308, 2.368, 21.892], [10.148, 0.73, 18.018], [5.3, 5.867, 21.899], [3.084, 9.23, 19.511], [2.781, 9.362, 21.697], [5.337, 8.765, 14.713], [7.115, 9.404, 19.702], [1.062, 2.228, 18.466], [1.524, 9.359, 23.277], [9.067, 2.601, 18.083], [8.033, 9.362, 21.698], [2.735, 2.48, 19.589], [0.37, 4.111, 23.711], [9.444, 0.611, 22.18], [6.774, 9.364, 23.279], [1.496, 4.243, 19.845], [3.909, 7.479, 20.123], [1.52, 5.859, 23.281], [2.303, 4.364, 15.108], [5.107, 0.523, 17.699], [1.72, 7.611, 19.09], [2.746, 5.931, 16.172], [1.417, 2.589, 15.292], [8.587, 5.187, 11.471], [1.406, 5.47, 17.649], [10.459, 9.052, 16.736], [6.796, 7.502, 19.89], [0.278, 3.637, 12.064], [6.549, 0.952, 19.171], [10.405, 8.273, 18.598], [1.34, 2.104, 11.352], [7.829, 5.885, 19.602], [3.245, 10.027, 17.582], [1.532, 1.774, 13.442], [6.085, 5.387, 14.184], [5.414, 0.979, 13.824], [8.639, 0.799, 16.433], [3.438, 0.9, 13.577], [8.482, 9.385, 15.814], [5.505, 1.435, 9.956], [10.25, 3.449, 16.088], [3.549, 9.615, 14.762], [6.072, 9.951, 16.311], [8.556, 9.342, 18.296]]}, "run_times": ["melt and quench of 2 cells with the learned potential PET-MAD, 64 runs (168 atoms): 2,034 to 7,077 s each on 4 vCPUs (AMD EPYC, Intel Xeon).", "r²SCAN relaxation, 127 runs (168 atoms): 129 to 1,223 s each on 16 vCPUs (AMD EPYC, Intel Xeon).", "HSE06 single point, 4 runs (168 atoms): 592 to 696 s each on 16 vCPUs (AMD EPYC, Intel Xeon)."]}